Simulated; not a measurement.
{"formula": "CsIrPbH6", "space_group": "P3m1", "property": "orbital make-up of the electronic states", "method": {"name": "r²SCAN, with Löwdin's projections of the states", "program": "our DFT code", "known_error": "In our tests on 61 crystals, our DFT code and VASP agreed within 0.05 eV on a centre and 1 point on a share nine times in ten, but another choice of orbitals often changes a share by 10 to 60% of itself, and typically moves a centre by 0.1 eV, or by 0.3 for an early metal's d and 0.7 for a metal's p."}, "notes": ["Our DFT code projects the states on free atoms' orbitals, made orthogonal by Löwdin's method, and our own script averages over energy, so counts and shares are approximate.", "A shell's centre is the mean energy of the middle 80% of its filled states, over all its element's atoms, and its marks are the means around their 10% and 90% points. Its count includes its share of the bonds, so a formally empty shell has one too.", "Energies are from the valence-band top, and states are counted down to −12 eV, or −17 for Cs 5p, Pb 6s and Pb 6p. A shell may have gaps between its marks, so its centre is a mean and needn't be a level. Weight in a distant band can pull a mark far out, and the centre too.", "The shares of the highest filled and the lowest empty state are means over any states that are degenerate with them. Those within 0.3 eV can differ, since a flatter band nearby can outweigh that state.", "The rest of the states lies in shells that aren't named, such as most elements' outer s, or in no orbital, as between the atoms. Most metals' empty p shells aren't projected on, so their neighbours' counts and shares take in part of that weight.", "The empty d shell of Cs isn't projected on, so the other atoms' shares take in part of that weight.", "These states are calculated without spin–orbit coupling, which would split Cs 5p, Ir 5d and Pb 6p.", "The remaining notes are on the crystal's structure and ground state.", "The gap in r²SCAN is typically 20 to 30% too narrow, by our tests.", "With spin–orbit coupling a gap in r²SCAN is usually too narrow, so it needn't be nearer the real one than the gap without."], "values": {"filled_shells": {"Cs 5p": {"electrons_per_atom": 6.0, "centre_eV": -7.94, "lower_mark_eV": -8.4, "upper_mark_eV": -7.2}, "Ir 5d": {"electrons_per_atom": 8.0, "centre_eV": -2.11, "lower_mark_eV": -4.9, "upper_mark_eV": -0.5}, "Pb 6s": {"electrons_per_atom": 1.9, "centre_eV": -6.61, "lower_mark_eV": -8.9, "upper_mark_eV": -0.7}, "Pb 6p": {"electrons_per_atom": 1.7, "centre_eV": -2.83, "lower_mark_eV": -6.2, "upper_mark_eV": -0.6}, "H 1s": {"electrons_per_atom": 1.2, "centre_eV": -3.13, "lower_mark_eV": -6.8, "upper_mark_eV": -0.9}}, "shares_within_0.3_eV_of_the_valence_band_top_percent": {"Ir 5d": 49, "H 1s": 25, "Pb 6s": 13, "Pb 6p": 11, "the rest": 3}, "shares_within_0.3_eV_of_the_conduction_band_bottom_percent": {"Pb 6p": 48, "Ir 5d": 21, "H 1s": 15, "Pb 6s": 4, "the rest": 12}, "shares_of_the_highest_filled_state_percent": {"Ir 5d": 46, "H 1s": 26, "Pb 6p": 14, "Pb 6s": 13, "the rest": 2}, "shares_of_the_lowest_empty_state_percent": {"Pb 6p": 44, "Ir 5d": 24, "H 1s": 16, "Pb 6s": 4, "the rest": 12}}, "structure": {"cell": {"a": 5.155, "c": 6.131}, "sites": [["Cs", "1a", 0, 0, 0], ["Ir", "1b", "1/3", "2/3", 0.4173], ["Pb", "1c", "2/3", "1/3", 0.5354], ["H", "3d", 0.1792, 0.8208, 0.5662], ["H", "3d", 0.4821, 0.5179, 0.2474]], "relaxed_in": "r²SCAN", "starting_structure": "a calculated one from the Alexandria database"}, "ground_state": {"method": "r²SCAN", "program": "our DFT code", "energy_above_hull_meV_per_atom": 0, "magnetic_order": "none"}, "notes_on_the_results": {"notes": ["The highest energy at which Cs 5p holds most of the states is −7.49 eV, with no empty range between that and the next filled states."]}, "run_times": {"this_property": ["Our DFT code, r²SCAN single point with density of states (9 atoms, 144 k-points, 1,521-point k-mesh for the density of states): 7 s on 16 vCPUs (AMD EPYC)."]}}